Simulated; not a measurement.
{"material": "ZrNi₂Ga on GaN(000-1)", "family": "contacts to nitride semiconductors", "design": {"semiconductor": "GaN", "face": "(000-1)", "contact": "ZrNi2Ga"}, "name": "ZrNi₂Ga on GaN(000-1)", "semiconductor": "GaN", "semiconductor_face": "(000-1)", "contact": "ZrNi2Ga", "contact_structure": "relaxed from COD 1522464", "contact_space_group": "Fm-3m", "spin": "none, so any magnetic order is left out", "terminating_element": null, "segregated_element": null, "method": "Periodic cells of alternating semiconductor and contact, each with two interfaces and its own orientation of the contact, which takes the strain. The learned potential PET-MAD chose each cell's endings and arrangement. Our DFT code then relaxed all but the semiconductor's middle in r²SCAN (PAW, 480 eV). A barrier joins r²SCAN's Fermi level to the bulk's HSE06 band edges through the electrostatic potential in that middle, with spin–orbit coupling in the valence edge. It is the named face's, and the interface energy is the mean of that face's and the opposite one's. The interface energy is against the bulk semiconductor and the strained contact, whose strain energy is the learned potential's, at the chemical potentials given, which are in the middle of any range that is left free, and against the pure element for any added atoms. That with no reservoir has each cell at the potentials that favour it least, of those that the two crystals allow. A relaxation has settled once its forces are under 0.12 eV/Å and the next step promises under 0.03 eV, or once they are under 0.35 eV/Å and two steps have gained under 0.03 eV.", "check_against_measurements": {"summary": "This method failed its comparison with measurements on such contacts. Against published electron barriers of 13 contacts on GaN and AlN, it was 1.16 eV off (root mean square), though studies of n-type and p-type layers differ by more than that among themselves. Within one study, the difference between two contacts was 1.00 eV off, which is worse than the 0.42 eV of predicting none. AlGaN₂, BN, most compounds and interface energies are unchecked. That comparison came before the search was made to favour stoichiometric faces, and a rerun of most of its cases was still worse than predicting none. The calculated gaps of GaN and AlN are 3.15 and 5.61 eV, against a measured 3.43 (Liu et al., MRS Proceedings) and 6.02 (Physical Review B 82, 075208, 2010). So these values are this method's, and aren't known to be a real contact's.", "properties": {}}, "notes": ["with one cell, the barrier is that of the arrangement found, and another search could give a different one", "on this polar face the barrier is rough, as the potential's slope in the semiconductor's middle is followed in a straight line to the face", "every interface is clean and at 0 K; the search lets the outer 3 to 4 Å of each crystal mix, which for a reactive metal can take up most or all of the contact, as that may be only 11 Å thick", "the search is short and can miss the lowest arrangement, and the barriers have no image lowering or band bending", "the k-mesh is shifted to leave out the zone's centre, so states at a band's very edge aren't sampled; a negative barrier means that the Fermi level lies in the band, and its size is rough", "VASP supplied the band edges' small steps from the k-mesh to the true extrema, and the spin–orbit shift", "in choosing the cells, any more or less N than a stoichiometric face has was priced at whichever end of the semiconductor's range of chemical potentials favours it least", "the search could add or remove outer atoms, so the element that meets the contact needn't be the one that usually ends this face"], "electron_barrier_eV": 1.14, "hole_barrier_eV": 2.01, "hse06_band_gap_eV": 3.15, "interface_energy_J_per_m2": 0.61, "interface_energy_with_no_reservoir_J_per_m2": 2.04, "values_are": "means over the cells", "cells_without_a_result": 0, "barrier_standard_error_eV": 0.27, "barrier_standard_error_is": "from the 0.27 eV by which such a contact's cells usually scatter", "chemical_potentials_against_the_elements_eV": {"Ga": -0.65, "N": -0.65, "Zr": -0.76, "Ni": -0.38}, "cells": [{"contact_face": "(111)", "contact_strains_percent": [-1.6, -1.6], "area_angstrom2": 61.6, "formula": "Ga67N61Ni24Zr17", "electron_barrier_eV": 1.14, "hole_barrier_eV": 2.01, "interface_energy_J_per_m2": 0.61, "rough_electron_barrier_at_the_opposite_face_eV": 1.09, "depth_of_the_deepest_atom_whose_bonding_differs_from_the_bulks_angstrom": 5.2, "k_mesh": [4, 4, 1], "largest_force_eV_per_angstrom": 0.129, "relaxation_settled": true, "thickest_mixed_layer_angstrom": 1.0, "contact_atoms": 53, "contact_atoms_over_3.6_angstrom_from_the_semiconductors": 29, "structure_from_the_learned_potential": {"lattice_angstrom": [[6.377, 5.523, 0.0], [-7.971, 2.761, 0.0], [-6.503, -1.114, 34.727]], "species": ["Ni", "Ni", "Ni", "Ga", "Ga", "Ga", "Ga", "Ni", "Ni", "Ni", "Ni", "Ni", "Zr", "N", "Zr", "Zr", "N", "Zr", "N", "Zr", "N", "N", "Ga", "N", "Ga", "Ga", "N", "Ga", "N", "N", "N", "N", "Ga", "Ga", "N", "Ga", "Ga", "Ga", "Ga", "Ga", "Ga", "Ga", "Ga", "N", "N", "N", "N", "N", "N", "N", "Ga", "Ga", "Ga", "Ga", "Ga", "Ga", "Ga", "N", "N", "N", "N", "N", "N", "N", "Ga", "Ga", "Ga", "Ga", "Ga", "Ga", "Ga", "N", "N", "N", "N", "N", "N", "N", "Ga", "Ga", "Ga", "Ga", "Ga", "Ga", "Ga", "N", "N", "N", "N", "N", "N", "N", "Ga", "Ga", "Ga", "Ga", "Ga", "Ga", "Ga", "N", "N", "N", "N", "N", "N", "N", "Ga", "Ga", "Ga", "Ga", "Ga", "Ga", "Ga", "N", "N", "N", "N", "N", "N", "N", "Ga", "Ga", "Ga", "Ga", "Ga", "Ga", "N", "N", "N", "N", "N", "N", "N", "Zr", "Zr", "Zr", "Zr", "Ni", "Ni", "Ni", "Ni", "Ga", "Ni", "Ga", "Ga", "Ga", "Ni", "Ni", "Ni", "Zr", "Zr", "Zr", "Zr", "Ni", "Ni", "Ni", "Ni", "Ga", "Ga", "Ga", "Ga", "Ni", "Ni", "Ni", "Ni", "Zr", "Zr", "Zr", "Zr"], "cartesian_positions_angstrom": [[-7.04, 2.331, -13.947], [-2.92, 0.942, -13.465], [-3.767, 5.046, -13.554], [4.975, 4.613, -13.197], [1.783, 1.839, -13.211], [1.086, 6.071, -12.989], [-2.113, 3.288, -13.142], [0.27, 3.792, -12.703], [-1.329, 5.656, -12.497], [-0.644, 1.442, -12.392], [2.719, 4.17, -12.061], [-4.63, 2.935, -12.291], [-0.813, 7.914, -11.133], [1.245, 7.101, -11.057], [-2.841, 1.367, -10.778], [-3.213, 5.015, -10.872], [3.026, 3.229, -10.317], [1.082, 2.475, -10.489], [-1.392, 6.115, -10.127], [0.572, 5.411, -10.164], [-2.969, 3.237, -9.951], [-0.671, 1.064, -10.338], [3.248, 3.679, -8.434], [3.249, 5.653, -8.932], [-3.101, 3.572, -8.075], [-1.312, 0.939, -8.404], [-3.157, 5.519, -7.6], [-1.518, 6.394, -8.128], [1.756, 2.718, -7.534], [0.17, 5.502, -7.6], [-1.531, 8.221, -7.513], [-1.503, 2.655, -7.44], [2.061, 6.292, -7.532], [-6.196, 3.51, -8.29], [-4.679, 2.686, -7.398], [0.08, 3.573, -8.086], [-4.788, 2.789, -5.453], [-3.199, 5.53, -5.569], [-1.572, 2.718, -5.493], [0.003, 5.516, -5.498], [-0.002, -0.001, -5.541], [1.642, 2.753, -5.55], [3.154, 5.534, -5.52], [-6.395, 3.694, -4.883], [3.205, 3.681, -4.883], [-3.162, 3.692, -4.894], [-1.6, 6.432, -4.926], [-1.596, 0.891, -4.866], [0.027, 3.672, -4.911], [1.534, 6.474, -4.812], [-6.377, 3.682, -2.917], [3.188, 3.682, -2.917], [-3.188, 3.682, -2.917], [-1.594, 6.443, -2.917], [-1.594, 0.92, -2.917], [0.0, 3.682, -2.917], [1.594, 6.443, -2.917], [-4.783, 2.761, -2.277], [-3.188, 5.522, -2.277], [-1.594, 2.761, -2.277], [0.0, 5.522, -2.277], [0.0, 0.0, -2.277], [1.594, 2.761, -2.277], [3.188, 5.522, -2.277], [-4.783, 2.761, -0.32], [-3.188, 5.522, -0.32], [-1.594, 2.761, -0.32], [0.0, 5.522, -0.32], [0.0, 0.0, -0.32], [1.594, 2.761, -0.32], [3.188, 5.522, -0.32], [-6.377, 3.682, 0.32], [3.188, 3.682, 0.32], [-3.188, 3.682, 0.32], [-1.594, 6.443, 0.32], [-1.594, 0.92, 0.32], [0.0, 3.682, 0.32], [1.594, 6.443, 0.32], [-6.377, 3.682, 2.277], [3.188, 3.682, 2.277], [-3.188, 3.682, 2.277], [-1.594, 6.443, 2.277], [-1.594, 0.92, 2.277], [0.0, 3.682, 2.277], [1.594, 6.443, 2.277], [-4.783, 2.761, 2.917], [-3.188, 5.522, 2.917], [-1.594, 2.761, 2.917], [0.0, 5.522, 2.917], [0.0, 0.0, 2.917], [1.594, 2.761, 2.917], [3.188, 5.522, 2.917], [-4.776, 2.768, 4.864], [-3.184, 5.527, 4.868], [-1.595, 2.766, 4.866], [-0.006, 5.529, 4.863], [-0.002, -0.006, 4.865], [1.596, 2.767, 4.862], [3.188, 5.52, 4.863], [-6.381, 3.683, 5.507], [3.184, 3.683, 5.502], [-3.184, 3.682, 5.505], [-1.589, 6.447, 5.52], [-1.596, 0.922, 5.516], [0.003, 3.688, 5.52], [1.592, 6.445, 5.507], [1.587, 6.446, 7.434], [0.019, 3.702, 7.455], [-1.606, 0.93, 7.452], [-6.389, 3.67, 7.437], [-3.171, 3.758, 7.458], [-1.654, 6.422, 7.483], [3.243, 3.633, 7.452], [-3.191, 5.528, 8.131], [-0.004, 5.551, 8.132], [-4.763, 2.77, 8.061], [3.167, 5.5, 8.082], [-1.583, 2.779, 8.088], [1.605, 2.75, 8.094], [6.361, 5.524, 8.108], [-0.012, 5.578, 10.05], [-4.733, 2.818, 9.947], [3.148, 5.408, 9.972], [-1.519, 2.839, 9.993], [6.296, 5.533, 10.024], [1.633, 2.67, 10.002], [0.059, 3.713, 10.685], [-1.67, 0.928, 10.654], [-6.369, 3.615, 10.684], [1.628, 6.514, 10.787], [-1.423, 6.589, 10.982], [-3.147, 3.502, 10.888], [2.97, 3.751, 10.976], [-3.196, 5.524, 11.58], [-0.026, 7.741, 12.369], [1.21, 4.077, 12.464], [-2.951, 1.679, 12.146], [-1.509, 3.489, 13.696], [5.688, 4.874, 13.672], [2.407, 2.086, 13.678], [1.61, 6.225, 13.824], [0.101, 1.686, 14.264], [-3.132, 5.341, 14.198], [3.272, 4.433, 14.443], [-0.724, 5.735, 14.464], [-3.991, 3.061, 14.423], [-6.358, 2.557, 15.126], [-2.291, 1.226, 14.609], [0.856, 3.954, 15.301], [2.64, 2.141, 16.159], [-1.639, 3.456, 16.164], [5.562, 4.875, 16.109], [1.855, 6.316, 16.269], [-0.656, 5.789, 17.12], [3.296, 4.426, 17.361], [-3.859, 3.053, 17.487], [0.137, 1.716, 17.106], [-3.021, 5.337, 18.077], [0.876, 3.984, 18.026], [-6.277, 2.587, 17.843], [-2.256, 1.261, 18.187], [2.508, 2.147, 18.672], [-1.45, 3.53, 18.88], [5.689, 4.94, 18.636], [1.742, 6.256, 18.865], [0.235, 1.565, 19.798], [-4.033, 3.113, 20.023], [3.378, 4.372, 19.901], [-0.717, 5.987, 19.815]]}, "structure_relaxed_in_r2scan": {"lattice_angstrom": [[6.377, 5.523, 0.0], [-7.971, 2.761, 0.0], [-6.441, -1.131, 34.675]], "species": ["Ni", "Ni", "Ni", "Ga", "Ga", "Ga", "Ga", "Ni", "Ni", "Ni", "Ni", "Ni", "Zr", "N", "Zr", "Zr", "N", "Zr", "N", "Zr", "N", "N", "Ga", "N", "Ga", "Ga", "N", "Ga", "N", "N", "N", "N", "Ga", "Ga", "N", "Ga", "Ga", "Ga", "Ga", "Ga", "Ga", "Ga", "Ga", "N", "N", "N", "N", "N", "N", "N", "Ga", "Ga", "Ga", "Ga", "Ga", "Ga", "Ga", "N", "N", "N", "N", "N", "N", "N", "Ga", "Ga", "Ga", "Ga", "Ga", "Ga", "Ga", "N", "N", "N", "N", "N", "N", "N", "Ga", "Ga", "Ga", "Ga", "Ga", "Ga", "Ga", "N", "N", "N", "N", "N", "N", "N", "Ga", "Ga", "Ga", "Ga", "Ga", "Ga", "Ga", "N", "N", "N", "N", "N", "N", "N", "Ga", "Ga", "Ga", "Ga", "Ga", "Ga", "Ga", "N", "N", "N", "N", "N", "N", "N", "Ga", "Ga", "Ga", "Ga", "Ga", "Ga", "N", "N", "N", "N", "N", "N", "N", "Zr", "Zr", "Zr", "Zr", "Ni", "Ni", "Ni", "Ni", "Ga", "Ni", "Ga", "Ga", "Ga", "Ni", "Ni", "Ni", "Zr", "Zr", "Zr", "Zr", "Ni", "Ni", "Ni", "Ni", "Ga", "Ga", "Ga", "Ga", "Ni", "Ni", "Ni", "Ni", "Zr", "Zr", "Zr", "Zr"], "cartesian_positions_angstrom": [[-7.033, 2.27, -13.906], [-2.963, 0.944, -13.538], [-3.784, 5.084, -13.498], [4.969, 4.631, -13.178], [1.743, 1.813, -13.232], [1.058, 6.048, -13.035], [-2.124, 3.288, -13.162], [0.267, 3.75, -12.717], [-1.298, 5.632, -12.484], [-0.663, 1.41, -12.388], [2.686, 4.23, -12.023], [-4.611, 2.978, -12.296], [-0.815, 7.884, -11.094], [1.25, 7.156, -11.068], [-2.852, 1.446, -10.793], [-3.226, 5.066, -10.861], [2.995, 3.219, -10.285], [1.036, 2.483, -10.524], [-1.316, 6.096, -10.127], [0.751, 5.476, -10.092], [-3.006, 3.295, -9.951], [-0.676, 1.108, -10.309], [3.216, 3.681, -8.414], [3.143, 5.684, -9.003], [-3.118, 3.592, -8.079], [-1.346, 0.945, -8.414], [-3.156, 5.532, -7.585], [-1.501, 6.39, -8.138], [1.728, 2.708, -7.519], [0.177, 5.505, -7.569], [-1.554, 8.227, -7.524], [-1.518, 2.672, -7.448], [2.064, 6.317, -7.51], [-6.213, 3.536, -8.282], [-4.689, 2.697, -7.392], [0.067, 3.584, -8.108], [-4.789, 2.792, -5.453], [-3.194, 5.533, -5.569], [-1.575, 2.718, -5.504], [0.012, 5.511, -5.503], [-0.003, -0.004, -5.551], [1.631, 2.752, -5.555], [3.165, 5.531, -5.518], [-6.397, 3.692, -4.876], [3.202, 3.677, -4.876], [-3.162, 3.695, -4.886], [-1.593, 6.432, -4.916], [-1.588, 0.894, -4.859], [0.022, 3.671, -4.898], [1.542, 6.473, -4.804], [-6.377, 3.682, -2.917], [3.188, 3.682, -2.917], [-3.188, 3.682, -2.917], [-1.594, 6.443, -2.917], [-1.594, 0.92, -2.917], [0.0, 3.682, -2.917], [1.594, 6.443, -2.917], [-4.783, 2.761, -2.277], [-3.188, 5.522, -2.277], [-1.594, 2.761, -2.277], [0.0, 5.522, -2.277], [0.0, 0.0, -2.277], [1.594, 2.761, -2.277], [3.188, 5.522, -2.277], [-4.783, 2.761, -0.32], [-3.188, 5.522, -0.32], [-1.594, 2.761, -0.32], [0.0, 5.522, -0.32], [0.0, 0.0, -0.32], [1.594, 2.761, -0.32], [3.188, 5.522, -0.32], [-6.377, 3.682, 0.32], [3.188, 3.682, 0.32], [-3.188, 3.682, 0.32], [-1.594, 6.443, 0.32], [-1.594, 0.92, 0.32], [0.0, 3.682, 0.32], [1.594, 6.443, 0.32], [-6.377, 3.682, 2.277], [3.188, 3.682, 2.277], [-3.188, 3.682, 2.277], [-1.594, 6.443, 2.277], [-1.594, 0.92, 2.277], [0.0, 3.682, 2.277], [1.594, 6.443, 2.277], [-4.783, 2.761, 2.917], [-3.188, 5.522, 2.917], [-1.594, 2.761, 2.917], [0.0, 5.522, 2.917], [0.0, 0.0, 2.917], [1.594, 2.761, 2.917], [3.188, 5.522, 2.917], [-4.776, 2.763, 4.87], [-3.185, 5.523, 4.875], [-1.594, 2.762, 4.871], [-0.005, 5.528, 4.869], [-0.001, -0.006, 4.87], [1.597, 2.764, 4.868], [3.187, 5.516, 4.87], [-6.379, 3.681, 5.505], [3.185, 3.68, 5.501], [-3.183, 3.678, 5.498], [-1.589, 6.447, 5.512], [-1.596, 0.92, 5.512], [0.003, 3.686, 5.515], [1.593, 6.441, 5.505], [1.591, 6.441, 7.447], [0.016, 3.697, 7.461], [-1.604, 0.92, 7.458], [-6.382, 3.668, 7.447], [-3.172, 3.75, 7.463], [-1.65, 6.418, 7.487], [3.242, 3.634, 7.467], [-3.187, 5.521, 8.121], [-0.005, 5.543, 8.119], [-4.76, 2.767, 8.056], [3.175, 5.498, 8.081], [-1.584, 2.77, 8.089], [1.601, 2.748, 8.098], [6.366, 5.522, 8.105], [-0.018, 5.574, 10.053], [-4.729, 2.794, 9.966], [3.155, 5.428, 9.992], [-1.522, 2.826, 10.002], [6.307, 5.532, 10.035], [1.622, 2.665, 10.017], [0.044, 3.711, 10.705], [-1.657, 0.92, 10.674], [-6.355, 3.613, 10.695], [1.625, 6.492, 10.748], [-1.437, 6.586, 10.981], [-3.141, 3.487, 10.91], [2.986, 3.732, 10.962], [-3.19, 5.511, 11.558], [-0.05, 7.739, 12.396], [1.275, 4.135, 12.438], [-2.876, 1.708, 12.226], [-1.542, 3.506, 13.718], [5.667, 4.878, 13.681], [2.393, 2.137, 13.729], [1.619, 6.283, 13.769], [0.066, 1.677, 14.302], [-3.141, 5.35, 14.144], [3.27, 4.444, 14.517], [-0.725, 5.754, 14.474], [-3.991, 3.087, 14.518], [-6.35, 2.617, 15.101], [-2.296, 1.226, 14.704], [0.831, 3.921, 15.126], [2.592, 2.187, 16.199], [-1.626, 3.517, 16.182], [5.61, 4.81, 16.122], [1.766, 6.285, 16.242], [-0.674, 5.775, 17.186], [3.331, 4.446, 17.338], [-3.873, 3.072, 17.44], [0.1, 1.688, 17.058], [-3.046, 5.324, 18.171], [0.893, 3.956, 17.995], [-6.277, 2.606, 17.838], [-2.259, 1.24, 18.054], [2.52, 2.149, 18.79], [-1.465, 3.491, 18.865], [5.698, 4.902, 18.662], [1.73, 6.252, 18.794], [0.183, 1.566, 19.753], [-3.95, 3.032, 20.012], [3.376, 4.442, 19.881], [-0.665, 5.935, 19.785]]}}], "notes_on_the_results": {"notes": ["the search could add or remove atoms at the chemical potentials given, as if from a reservoir, and the interface energy includes what that gained; had the two crystals been their only source, with pure elements left over, the same cells would give 2.04 J/m², or less if those elements reacted in turn"]}, "run_times": ["structure search with the learned potential PET-MAD (169 atoms): 926 s on 16 vCPUs (AMD EPYC).", "r²SCAN relaxation in our DFT code (169 atoms): 566 s on 16 vCPUs (AMD EPYC).", "r²SCAN single point in our DFT code (169 atoms): 1,249 s on 16 vCPUs (AMD EPYC)."]}